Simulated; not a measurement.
{"formula": "Cs3Sb2Br9", "space_group": "P-3m1", "property": "relaxed structure and ground state", "method": {"name": "optB88-vdW", "program": "VASP 6.6.1", "in_general": "The crystal is relaxed with density functional theory in VASP, a plane-wave PAW code, using optB88-vdW, a nonlocal van der Waals functional, with spin. DFT starts from a learned potential's guess (PET-MAD or PET-OMat) where that lies near the starting structure, and from the starting structure too where the guess goes far. A few collinear magnetic orders are tried wherever a moment survives, and the relaxation keeps the starting symmetry unless such an order lowers it. All this is at 0 K, for perfectly ordered crystals, without zero-point energy, spin–orbit coupling or a Hubbard U. VASP gives the energies, forces and stresses, and our own optimiser moves the atoms and the cell, with the stress corrected for the finite cutoff."}, "structure": {"cell": {"a": 7.864, "c": 9.73}, "sites": [["Cs", "1a", 0, 0, 0], ["Cs", "2d", "1/3", "2/3", 0.3304], ["Sb", "2d", "1/3", "2/3", 0.8074], ["Br", "3e", 0.5, 0, 0], ["Br", "6i", 0.1659, 0.8341, 0.6594]], "relaxed_in": "optB88-vdW", "starting_structure": "a measured one from the Crystallography Open Database", "before_relaxation": {"space_group": "P-3m1", "cell": {"a": 7.93, "c": 9.716}, "sites": [["Cs", "1a", 0, 0, 0], ["Cs", "2d", "1/3", "2/3", 0.315], ["Sb", "2d", "1/3", "2/3", 0.82], ["Br", "3e", 0.5, 0, 0], ["Br", "6i", 0.163, 0.837, 0.655]]}}, "values": {"volume_Å3_per_atom": 37.22, "density_g_per_cm3": 4.34, "formation_energy_eV_per_atom": -1.259, "band_gap_eV": 1.84, "least_direct_gap_eV": 1.84, "magnetic_order": "none"}, "measured": ["Measured at an unlisted temperature: a = 7.930 Å and c = 9.716 Å (Izvestiya Akademii Nauk SSSR, Neorganicheskie Materialy 29, 410, 1993; COD 1537138). The relaxed volume is 1.5% smaller. In the measured cell, the relaxed fractional coordinates put every atom within 0.15 Å of its measured place."], "notes_on_the_results": {"notes": ["Relaxed Cs₃Sb₂Br₉: space group P-3m1, 14 atoms in the primitive cell, 37.22 Å³ per atom, 4.34 g/cm³", "Neighbours: Cs1 has 12 Br (6 at 3.93 and 6 at 4.01 Å) [CsBr₁₂ cuboctahedron]. Cs2 has 12 Br (9 at 3.93 and 3 at 3.94 Å) [CsBr₁₂ cuboctahedron]. Sb has 6 Br (3 at 2.70 and 3 at 2.94 Å) [SbBr₆ octahedron, angles 84 to 94°]. Br1 has 2 Sb at 2.94 Å (180° apart) and 4 Cs (2 at 3.93 and 2 at 3.94 Å). Br2 has 1 Sb at 2.70 Å and 4 Cs (3 at 3.93 and 1 at 4.01 Å).", "DFT ends in this structure both from the starting structure and from a learned potential's guess.", "Formation energy: −1.259 eV per atom, from bcc Cs (space group Im-3m), rhombohedral Sb (space group R-3m) and solid Br₂ (space group Cmce).", "Magnetism: no moments survive from a start with parallel spins.", "Band gap (optB88-vdW): 1.84 eV, direct, at Γ. The valence bands are as high at a point near k = (0.13, 0.01, 0), to within 0.01 eV. Here k is in the reciprocal axes of the conventional cell."]}, "run_times": {"this_calculation": ["VASP, optB88-vdW single point, 2 runs (14 atoms, 18 k-points, spin-polarised, light settings): 1.8 to 1.9 min each on 16 vCPUs (AMD EPYC).", "The learned potential PET-OMat, finite-difference Hessian to precondition DFT's relaxation, 3 runs (14 atoms): 9 to 13 s each on 4 vCPUs (AMD EPYC), summing to 35 s.", "VASP, optB88-vdW relaxation, 3 runs (14 atoms): from 4.2 min (36 k-points, 3 steps) to 6.0 min (18 k-points, 5 steps) on 16 vCPUs (Intel Xeon), summing to 16 min.", "VASP, optB88-vdW single point with band energies, 2 runs (14 atoms, 18 k-points): 2.2 min (bands at 16 k-points) and 6.2 min (bands at 114 k-points) on 16 vCPUs.", "Together these used 7.6 vCPU-hours."]}}